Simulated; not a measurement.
{"formula": "Na3IBr2", "space_group": "Immm", "property": "electric field gradients and quadrupole couplings", "method": {"name": "r²SCAN+rVV10", "program": "dft", "known_error": "In our tests on 74 crystals, 83 quadrupole couplings of various elements lay typically 10% from the measured ones, and within 25% four times in five, though small ones can be far off."}, "notes": ["The gradients are for atoms at rest. Vzz is the tensor's principal value of largest size. A coupling is the size of eQVzz/h, for the isotope's tabulated quadrupole moment Q (Stone, IAEA, INDC(NDS)-0833, 2021). A site's number counts its element's sites in the structure's order.", "Spin–orbit coupling is left out, which can move the gradients at and beside I. In our tests it moved some heavy elements' by next to nothing, and Bi's in Bi₂Se₃ by over half.", "The remaining notes are on the crystal's structure and ground state.", "The gap of a halide in r²SCAN+rVV10 is typically 25 to 35% too narrow, by our tests.", "With spin–orbit coupling a gap in r²SCAN+rVV10 is usually too narrow, so it needn't be nearer the real one than the gap without."], "structure": {"cell": {"a": 4.29, "b": 6.098, "c": 12.873}, "sites": [["Na", "2a", 0, 0, 0], ["Na", "4i", 0, 0, 0.3204], ["I", "2d", 0.5, 0, 0.5], ["Br", "4j", 0.5, 0, 0.1656]], "relaxed_in": "r²SCAN+rVV10", "starting_structure": "a calculated one from the Alexandria database"}, "values": {"sites": {"Na1": {"Vzz_1e21_V_per_m2": -0.34, "asymmetry": 0.2, "isotope": "23Na", "quadrupole_coupling_size_MHz": 0.849, "highest_NQR_line_MHz": 0.427}, "Na2": {"Vzz_1e21_V_per_m2": 0.24, "asymmetry": 0.08, "isotope": "23Na", "quadrupole_coupling_size_MHz": 0.594, "highest_NQR_line_MHz": 0.297}, "I": {"Vzz_1e21_V_per_m2": -3.37, "asymmetry": 0.61, "isotope": "127I", "quadrupole_coupling_size_MHz": 56.0, "highest_NQR_line_MHz": 15.8}, "Br": {"Vzz_1e21_V_per_m2": 1.02, "asymmetry": 0.53, "Vzz_axis": "along a", "isotope": "79Br", "quadrupole_coupling_size_MHz": 7.59, "highest_NQR_line_MHz": 3.97}}}, "ground_state": {"method": "r²SCAN+rVV10", "program": "dft", "energy_above_hull_meV_per_atom": 13, "magnetic_order": "none"}, "notes_on_the_results": {"notes": ["By Löwdin's projections, Br's p orbital along the axis of Vzz holds 1.91 electrons, and the two across it 1.92 each on average. These counts move charge from anions to cations, so they compare only between sites with like neighbours, and to about 0.03 electron. In our tests an imbalance of under 0.2 electron followed the gradient poorly."]}, "run_times": {"this_property": ["r²SCAN+rVV10 single point with electric field gradients (6 atoms, 240 k-points): 14 s on 4 vCPUs (Intel Xeon).", "r²SCAN+rVV10 single point (6 atoms, 240 k-points): 17 s on 4 vCPUs (Intel Xeon).", "Together these used 2.1 vCPU-minutes."]}}